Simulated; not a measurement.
{"formula": "LaCuS2", "space_group": "P2_1/c", "property": "relaxed structure and formation energy", "method": {"name": "r²SCAN", "program": "dft", "known_error": "On compounds other than oxides and halides in our tests, it missed measured formation enthalpies by 0.06 eV per atom and volumes by 1.6% on average. Its competing phases and elements may have used one too. Put on one zero, their energies agreed within 0.13 meV per atom in nine of ten, but about one magnetic run in fifty ended in another state."}, "notes": ["The hull is built from a list of measured and predicted phases of these elements, in the same method. Most of those were relaxed by a learned potential and then loosely by DFT, which in a few left the potential's cell as it was.", "In our tests the cohesive energies of 22 transition metals missed by 0.4 eV per atom on average, and a compound carries its elements' errors in proportion.", "A label such as S1 counts that element's sites, in the structure's order.", "The formation energy is relative to double hcp La, fcc Cu and orthorhombic S₈.", "A real form can lie above another if it is made at high pressure or temperature. DFT can also misrank two forms, as r²SCAN puts rutile above anatase, and hcp Co above bcc.", "r²SCAN puts Cu's and Ag's filled d levels too high, so such a compound's gap is typically 0.6 to 1.1 eV too narrow, and can close."], "structure": {"cell": {"a": 6.618, "b": 7.311, "c": 6.929, "beta": 98.05}, "sites": [["La", "4e", 0.1898, 0.0534, 0.301], ["Cu", "4e", 0.4258, 0.6608, 0.4496], ["S", "4e", 0.092, 0.7261, 0.4984], ["S", "4e", 0.4156, 0.1173, 0.725]], "relaxed_in": "r²SCAN", "before_relaxation": {"source": "a measured one from the Crystallography Open Database", "space_group": "P2_1/c", "cell": {"a": 6.646, "b": 7.325, "c": 6.938, "beta": 98.73}, "sites": [["La", "4e", 0.193, 0.0546, 0.3024], ["Cu", "4e", 0.41, 0.6523, 0.4305], ["S", "4e", 0.0877, 0.728, 0.5019], ["S", "4e", 0.4142, 0.1178, 0.7204]]}}, "values": {"formation_energy_eV_per_atom": -1.694, "energy_above_hull_meV_per_atom": 12, "cohesive_energy_eV_per_atom": 5.13, "band_gap_eV": 1.53, "gap_is_direct": true, "least_direct_gap_eV": 1.53, "density_g_per_cm3": 5.33, "volume_Å3_per_atom": 20.75, "magnetic_order": "none", "dimensions_of_bonding": 3, "is_polar": false, "nearest_neighbours_Å": {"Cu–S": 2.33, "La–S": 2.87}, "neighbours": {"La": "7 S at 2.87 to 3.14 Å and 4 Cu at 3.36 to 3.55 Å", "Cu": "4 S at 2.33 to 2.56 Å, 1 Cu at 2.61 Å and 4 La at 3.36 to 3.55 Å [CuS₄ tetrahedron, angles 101 to 116°]", "S1": "1 Cu at 2.33 Å and 4 La at 2.87 to 2.96 Å", "S2": "3 Cu (1 at 2.36, 1 at 2.37 and 1 at 2.56 Å) and 3 La (2 at 2.92 and 1 at 3.14 Å)"}, "lowest_mixture_of_other_formulas": [{"formula": "La2CuS4", "space_group": "P2_1/c", "share_of_atoms": 0.875, "formation_energy_eV_per_atom": -1.895, "structure_is_from": "the Materials Project"}, {"formula": "Cu", "share_of_atoms": 0.125}], "energy_above_that_mixture_meV_per_atom": -35}, "measured": ["Measured at an unlisted temperature: a = 6.646 Å, b = 7.325 Å, c = 6.938 Å and β = 98.73° (Julien-Pouzol et al., Acta Crystallographica B 37, 1901, 1981; COD 2107253). The relaxed volume is 0.6% smaller. In the measured cell, the relaxed fractional coordinates put every atom within 0.17 Å of its measured place.", "Measured: density 5.3 g/cm³ (monoclinic, single crystal, X-ray density).", "Measured: density 5.29 g/cm³ (monoclinic, single crystal, directly measured density).", "Measured: volume 20.86 Å³/atom (diffraction).", "Measured: volume 20.70 Å³/atom (diffraction)."], "notes_on_the_results": {"notes": ["DFT reaches this structure both by itself and after a learned potential has taken the relaxation's first steps. No distortion of lower symmetry was looked for, except any that an order of spins or orbitals brings, so the crystal may be unstable against one.", "Through its 7 S, La shares edges with 7 La and 4 Cu, and corners with 4 La and 5 Cu. Through its 4 S, Cu shares edges with 4 La and 1 Cu, and corners with 5 La and 4 Cu (Cu–S–Cu 103 to 152°).", "The crystal lies 12 meV per atom above another structure of this formula, one from our own calculations in space group Pnma. That structure has a formation energy of −1.706 eV per atom and 21.0 Å³ per atom, and is listed with 16 atoms in its primitive cell. On its own mesh of k-points, that structure's gap is 0.9 eV in r²SCAN (a full calculation, which looks between those k-points, may find it up to 1 eV narrower, or closed).", "The relaxed crystal is itself among the listed phases, one from the Materials Project, and the Materials Project or the COD lists a sample in its space group.", "No moments survive from a start with parallel spins.", "The band gap is direct, at Γ."]}, "run_times": {"relaxation_and_ground_state": ["r²SCAN single point, 2 runs (16 atoms, 36 k-points, spin-polarised): 15 s each on 4 vCPUs (AMD EPYC).", "r²SCAN single point (16 atoms, 126 k-points): 9 s on 16 vCPUs (AMD EPYC).", "r²SCAN relaxation, 2 runs (16 atoms): 9 s (3×3×3 k-mesh, 5 steps) and 11 s (36 k-points, 6 steps) on 16 vCPUs (AMD EPYC).", "r²SCAN single point with band energies (16 atoms, 36 k-points, bands at 73 k-points): 13 s on 16 vCPUs (AMD EPYC).", "r²SCAN single point with band energies (16 atoms, 36 k-points, bands at 5 k-points): 15 s on 4 vCPUs (AMD EPYC).", "Together these used 14 vCPU-minutes."]}}